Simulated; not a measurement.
{"formula": "K2Sc2Bi2S", "space_group": "I4/mmm", "property": "plasma frequency and Fermi velocity", "method": {"name": "r²SCAN+rVV10", "program": "The DFT code and BoltzTraP2 26.3.1", "known_error": "In our tests on 28 metals, its plasma frequencies missed the measured ones by 13% in the median and were mostly too high, most of all in the magnets Fe and FeSn, at 1.7 and 2.6 times the measured."}, "notes": ["BoltzTraP2 interpolated the bands from 244 irreducible k-points. The sums over the Fermi surface are at 300 K, without spin–orbit coupling. The plasma frequency is Drude's, unscreened. All electrons are taken to have one mean free path λ, which isn't calculated. Correlations that make electrons heavier are left out."], "caution": "Some of these results are doubtful; see the notes after them.", "values": {"plasma_frequency_eV": 1.44, "rms_fermi_velocity_1e5_m_per_s": 3.79, "resistivity_times_mean_free_path_1e-16_ohm_m2": 93.2, "lowest_plasma_frequency_eV": 1.25, "highest_plasma_frequency_eV": 1.53, "resistivity_times_mean_free_path_along_best_axis_1e-16_ohm_m2": 86.7, "resistivity_times_mean_free_path_along_worst_axis_1e-16_ohm_m2": 110}, "structure": {"cell": {"a": 4.932, "c": 17.803}, "sites": [["K", "4e", 0, 0, 0.1794], ["Sc", "4c", 0, 0.5, 0], ["Bi", "4e", 0, 0, 0.3883], ["S", "2a", 0, 0, 0]], "relaxed_in": "r²SCAN+rVV10", "starting_structure": "a calculated one from the Alexandria database"}, "ground_state": {"method": "r²SCAN+rVV10", "program": "dft", "energy_above_hull_meV_per_atom": 0, "magnetic_order": "none"}, "notes_on_the_results": {"notes": ["The plasma frequency is 1.53 eV in the ab plane and 1.25 along c, with a root mean square of 1.44. On their own k-mesh, these sums have 0.17 states per eV and atom at the Fermi level.", "The resistivity times λ is 86.7 × 10⁻¹⁶ Ω m² in the ab plane and 110 along c, with a harmonic mean of 93.2.", "In this method it has few carriers, whose number rests on a slight overlap of the bands, so these figures are only rough.", "The remaining notes are on the crystal's structure and ground state.", "Spin–orbit coupling takes the ground state's density of states at the Fermi level from 0.18 to 0.08 per eV per atom."]}, "run_times": {"this_property": ["r²SCAN+rVV10 single point with band energies (7 atoms, 243 k-points, bands at 46 k-points): 17 s on 4 vCPUs (AMD EPYC).", "r²SCAN+rVV10 single point with band energies, 4 runs (7 atoms, 243 k-points): from 7 s (bands at 108 k-points) to 11 s (bands at 320 k-points) on 16 vCPUs (AMD EPYC), summing to 38 s.", "BoltzTraP2, band interpolation and Boltzmann transport, 3 runs (7 atoms, 3 bands): from 2 s (46 irreducible k-points) to 3 s (244 irreducible k-points) on 4 vCPUs (AMD EPYC), summing to 7 s.", "Together these used 12 vCPU-minutes."]}}